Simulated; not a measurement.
{"formula": "Hf4GaC2S", "space_group": "P-6m2", "property": "electric field gradients and quadrupole couplings", "method": {"name": "r²SCAN", "program": "dft", "known_error": "In our tests on 74 crystals, 83 quadrupole couplings of various elements lay typically 10% from the measured ones, and within 25% four times in five, though small ones can be far off."}, "notes": ["The gradients are for atoms at rest. Vzz is the tensor's principal value of largest size. A coupling is the size of eQVzz/h, for the isotope's tabulated quadrupole moment Q (Stone, IAEA, INDC(NDS)-0833, 2021). A site's number counts its element's sites in the structure's order.", "Spin–orbit coupling is left out, which can move the gradients at and beside Hf. In our tests it moved some heavy elements' by next to nothing, and Bi's in Bi₂Se₃ by over half."], "caution": "Some of these results are doubtful; see the notes after them.", "structure": {"cell": {"a": 3.33, "c": 12.949}, "sites": [["Hf", "2g", 0, 0, 0.3597], ["Hf", "2h", "1/3", "2/3", 0.171], ["Ga", "1a", 0, 0, 0], ["C", "2i", "2/3", "1/3", 0.2659], ["S", "1d", "1/3", "2/3", 0.5]], "relaxed_in": "r²SCAN", "starting_structure": "a calculated one from the Open Quantum Materials Database"}, "values": {"sites": {"Hf1": {"Vzz_1e21_V_per_m2": 2.81, "asymmetry": 0.0, "isotope": "177Hf", "quadrupole_coupling_size_MHz": 229, "highest_NQR_line_MHz": 49.0}, "Hf2": {"Vzz_1e21_V_per_m2": 6.78, "asymmetry": 0.0, "isotope": "177Hf", "quadrupole_coupling_size_MHz": 552, "highest_NQR_line_MHz": 118}, "Ga": {"Vzz_1e21_V_per_m2": -17.0, "asymmetry": 0.0, "Vzz_axis": "along c", "isotope": "69Ga", "quadrupole_coupling_size_MHz": 70.2, "highest_NQR_line_MHz": 35.1}, "C": {"Vzz_1e21_V_per_m2": 0.32, "asymmetry": 0.0}, "S": {"Vzz_1e21_V_per_m2": 3.65, "asymmetry": 0.0, "isotope": "33S", "quadrupole_coupling_size_MHz": 6.12, "highest_NQR_line_MHz": 3.06}}}, "ground_state": {"method": "r²SCAN", "program": "dft", "energy_above_hull_meV_per_atom": 10, "magnetic_order": "none"}, "notes_on_the_results": {"notes": ["By Löwdin's projections, Ga's p orbital along the axis of Vzz holds 1.07 electrons, and the two across it 0.63 each on average. These counts move charge from anions to cations, so they compare only between sites with like neighbours, and to about 0.03 electron. They can explain a change of tens of percent in a gradient, but no smaller one.", "At Hf1, Hf2, C and S, a coarser mesh of k-points may change the gradient by up to a quarter, or by 0.04 × 10²¹ V/m² where it is small."]}, "run_times": {"this_property": ["r²SCAN single point with electric field gradients (8 atoms, 4,375 k-points): 32 s on 16 vCPUs (Intel Xeon).", "r²SCAN single point with electric field gradients (8 atoms, 1,805 k-points): 39 s on 4 vCPUs (Intel Xeon).", "r²SCAN single point (8 atoms, 900 k-points): 67 s on 4 vCPUs (Intel Xeon).", "Together these used 16 vCPU-minutes."]}}